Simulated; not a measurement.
{"formula": "Mn5As4", "space_group": "I4/m", "property": "relaxed structure and formation energy", "method": {"name": "r²SCAN", "program": "dft", "known_error": "On magnetic metals in our tests, it missed measured formation enthalpies by 0.08 eV per atom and volumes by 2% on average. Its competing phases and elements may have used any of our builds. Put on one zero, their energies agreed within 0.13 meV per atom in nine of ten, but about one magnetic run in fifty ended in another state."}, "notes": ["A learned potential took the relaxation's first steps, and DFT finished it. No distortion of lower symmetry was looked for, except any that an order of spins or orbitals brings, so the crystal may be unstable against one.", "The hull is built from a list of measured and predicted phases of these elements, in the same method. Most of those were relaxed by a learned potential and then loosely by DFT, which in a few left the potential's cell as it was.", "In our tests the cohesive energies of 22 transition metals missed by 0.4 eV per atom on average, and a compound carries its elements' errors in proportion.", "The states at the Fermi level are averaged over about 0.1 eV.", "A label such as Mn1 counts that element's sites, in the structure's order.", "The formation energy is relative to antiferromagnetic δ-Mn (lower in r²SCAN than its usual form) and black As (not its usual form).", "r²SCAN can give a metal moments that are too large, or that the real one lacks, and can choose the wrong order.", "r²SCAN's large moments on Mn made several metals' volumes over 5% too large in our tests."], "structure": {"cell": {"a": 9.442, "c": 3.625}, "sites": [["Mn", "2a", 0, 0, 0], ["Mn", "8h", 0.2979, 0.3805, 0], ["As", "8h", 0.0611, 0.2599, 0]], "relaxed_in": "r²SCAN", "before_relaxation": {"source": "a calculated one from the Alexandria database", "space_group": "I4/m", "cell": {"a": 8.841, "c": 3.278}, "sites": [["Mn", "2a", 0, 0, 0], ["Mn", "8h", 0.3041, 0.3823, 0], ["As", "8h", 0.0603, 0.2788, 0]]}}, "values": {"formation_energy_eV_per_atom": -0.382, "energy_above_hull_meV_per_atom": 56, "cohesive_energy_eV_per_atom": 3.45, "band_gap_eV": 0.0, "states_at_fermi_level_per_eV_per_atom": 0.52, "unenhanced_sommerfeld_coefficient_mJ_per_K2_per_mol_of_atoms": 1.23, "density_g_per_cm3": 5.9, "volume_Å3_per_atom": 17.96, "magnetic_order": "antiferromagnetic", "kind_of_order_is_decided_in_this_method": true, "net_moment_μB_per_formula_unit": 0.0, "dimensions_of_bonding": 3, "is_polar": false, "nearest_neighbours_Å": {"Mn–As": 2.51}, "neighbours": {"Mn1": "4 As at 2.52 Å and 8 Mn at 2.86 Å", "Mn2": "5 As (1 at 2.51, 2 at 2.55 and 2 at 2.61 Å) and 2 Mn at 2.86 Å", "As": "6 Mn at 2.51 to 2.61 Å"}, "lowest_mixture_of_other_formulas": [{"formula": "Mn3As2", "space_group": "Ibam", "share_of_atoms": 0.556, "formation_energy_eV_per_atom": -0.43, "structure_is_from": "our own calculations"}, {"formula": "MnAs", "space_group": "P6_3/mmc", "share_of_atoms": 0.444, "formation_energy_eV_per_atom": -0.446, "structure_is_from": "the Materials Project"}], "energy_above_that_mixture_meV_per_atom": 56}, "notes_on_the_results": {"notes": ["Through its 4 As, Mn1 shares edges with 8 Mn, and corners with 4 Mn (Mn–As–Mn 130°). Through its 5 As, Mn2 shares edges with 8 Mn, and corners with 9 Mn (Mn–As–Mn 130 to 137°).", "Another structure of this formula, one from the Materials Project in space group Cmc2_1, lies 34 meV per atom below the crystal. That structure has a formation energy of −0.415 eV per atom and 17.3 Å³ per atom, and is listed with 18 atoms in its primitive cell. On its own mesh of k-points, that structure's gap is zero in r²SCAN (a full calculation may find another magnetic order, and a gap that differs by about 1 eV). The Materials Project or the COD lists a sample in that space group."]}, "run_times": {"relaxation_and_ground_state": ["The learned potential PET-OMat, first guess at the structure, which DFT may not use (9 atoms): 7 s on 4 vCPUs (AMD EPYC).", "r²SCAN single point, 10 runs (9 atoms, spin-polarised): from 7 s (192 k-points, light settings) to 17 s (324 k-points, light settings) on 4 vCPUs, summing to 2.3 min.", "r²SCAN single point, 11 runs (spin-polarised): from 6 s (18 atoms, 90 k-points, light settings) to 33 s (18 atoms, 288 k-points) on 16 vCPUs (AMD EPYC), summing to 2.9 min.", "r²SCAN relaxation, 4 runs (spin-polarised): from 14 s (9 atoms, 320 k-points, 4 steps) to 29 s (9 atoms, 320 k-points, 7 steps) on 16 vCPUs (AMD EPYC), summing to 86 s.", "r²SCAN single point with band energies (18 atoms, 288 k-points, bands at 111 k-points, spin-polarised): 60 s on 16 vCPUs (AMD EPYC).", "Together these used 95 vCPU-minutes."]}}